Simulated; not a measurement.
{"formula": "AcH2I", "space_group": "P-3m1", "property": "orbital make-up of the electronic states", "method": {"name": "r²SCAN+rVV10, with Löwdin's projections of the states", "program": "our DFT code", "known_error": "In our tests on 61 crystals, our DFT code and VASP agreed within 0.05 eV on a centre and 1 point on a share nine times in ten, but another choice of orbitals often changes a share by 10 to 60% of itself, and typically moves a centre by 0.1 eV, or by 0.3 for an early metal's d and 0.7 for a metal's p."}, "notes": ["Our DFT code projects the states on free atoms' orbitals, made orthogonal by Löwdin's method, and our own script averages over energy, so counts and shares are approximate.", "A shell's centre is the mean energy of the middle 80% of its filled states, over all its element's atoms, and its marks are the means around their 10% and 90% points. Its count includes its share of the bonds, so a formally empty shell has one too.", "Energies are from the valence-band top, and states are counted down to −12 eV, or −17 for Ac 6d and I 5p. A shell may have gaps between its marks, so its centre is a mean and needn't be a level. Weight in a distant band can pull a mark far out, and the centre too.", "The shares of the highest filled and the lowest empty state are means over any states that are degenerate with them. Those within 0.3 eV can differ, since a flatter band nearby can outweigh that state.", "The rest of the states lies in shells that aren't named, such as most elements' outer s, or in no orbital, as between the atoms. Most metals' empty p shells aren't projected on, so their neighbours' counts and shares take in part of that weight.", "The d shell of Ac is wide enough to take in part of the neighbours' states, so its weight in the filled states can be too high.", "The f shell of Ac is empty in the free atom, so its count is mixed in from other states, and its weight in the filled states depends much on the projection.", "r²SCAN puts the empty f levels of Ac too low, so their share of the lowest empty states can be too high.", "These states are calculated without spin–orbit coupling, which would split I 5p.", "The remaining notes are on the crystal's structure and ground state.", "The gap in r²SCAN+rVV10 is typically 20 to 30% too narrow, by our tests."], "structure": {"cell": {"a": 4.272, "c": 11.628}, "sites": [["Ac", "2d", "1/3", "2/3", 0.154], ["H", "2c", 0, 0, 0.1353], ["H", "2d", "1/3", "2/3", 0.9367], ["I", "2d", "1/3", "2/3", 0.6485]], "relaxed_in": "r²SCAN+rVV10", "starting_structure": "a calculated one from the Alexandria database"}, "values": {"filled_shells": {"Ac 6d": {"electrons_per_atom": 1.9, "centre_eV": null, "lower_mark_eV": null, "upper_mark_eV": -0.9}, "Ac 5f": {"electrons_per_atom": 0.4, "centre_eV": -1.41, "lower_mark_eV": -5.9, "upper_mark_eV": -0.6}, "H 1s": {"electrons_per_atom": 1.1, "centre_eV": -1.78, "lower_mark_eV": -3.3, "upper_mark_eV": -0.8}, "I 5p": {"electrons_per_atom": 5.1, "centre_eV": -1.3, "lower_mark_eV": -2.5, "upper_mark_eV": -0.6}}, "shares_within_0.3_eV_of_the_valence_band_top_percent": {"H 1s": 44, "I 5p": 32, "Ac 5f": 17, "Ac 6d": 6, "the rest": 1}, "shares_within_0.3_eV_of_the_conduction_band_bottom_percent": {"Ac 6d": 66, "Ac 5f": 18, "I 5p": 11, "H 1s": 1, "the rest": 3}, "shares_of_the_highest_filled_state_percent": {"H 1s": 65, "Ac 5f": 27, "I 5p": 6, "the rest": 2}, "shares_of_the_lowest_empty_state_percent": {"Ac 6d": 67, "Ac 5f": 15, "I 5p": 12, "H 1s": 1, "the rest": 4}}, "ground_state": {"method": "r²SCAN+rVV10", "program": "our DFT code", "energy_above_hull_meV_per_atom": 0, "magnetic_order": "none"}, "notes_on_the_results": {"notes": ["Part of Ac 6d lies far down, among the s bands, which pull its lower mark down to −7.4 eV, and can pull its centre too, which comes out at −1.93 eV, so neither is given as a value."]}, "run_times": {"this_property": ["Our DFT code, r²SCAN+rVV10 single point with density of states (8 atoms, 147 k-points, 1,125-point k-mesh for the density of states): 34 s on 16 vCPUs (Intel Xeon)."]}}